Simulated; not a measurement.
{"formula": "NaIn", "space_group": "Fd-3m", "property": "optical response and colour of a metal", "method": {"name": "r²SCAN", "program": "dft", "known_error": "In our tests on 21 metals, its reflectance near 633 nm missed the measured one by 4 percentage points in the median, but by 19 to 28 in copper, TiN and AuAl₂, and in an earlier test by 38 in VN."}, "notes": ["The spectrum is that of independent particles, without local fields or spin–orbit coupling. The free electrons' damping isn't calculated, but taken as 0.1 eV. The transitions between bands are smeared by 0.1 eV, and their lifetimes, which would smooth peaks and dips, are left out.", "A reflectance is a flat surface's at normal incidence, and the colour is that of its mirror reflection in daylight. They and ε are means over polarisations. The film is free-standing and has that mean ε, and the sunlight is AM1.5G. The sphere is far smaller than the wavelength, and a value for a range is a mean over photon energy. The dip is the lowest clear local minimum from 390 to 750 nm, and its place is only rough.", "The lowest plasmon is taken as the first energy at which ε₁ rises through zero with an ε₂ under 2, or under 5 if that zero is sharp. The strongest peak of energy loss can lie far higher. Over 8 eV ε₁ often grazes zero, so the plasmon can be many eV wide, and another zero could have counted. Its energy hasn't been tested against measurement."], "caution": "The crystal's structure or ground state is in some doubt; see the notes after the results.", "structure": {"origin_choice": 2, "cell": {"a": 7.322}, "sites": [["Na", "8a", 0.125, 0.125, 0.125], ["In", "8b", 0.375, 0.375, 0.375]], "relaxed_in": "r²SCAN", "starting_structure": "a measured one from the Crystallography Open Database"}, "values": {"unscreened_plasma_energy_of_free_electrons_eV": 2.93, "lowest_plasmon_eV": 10.45, "interband_onset_eV": null, "reflectance_percent": {"450 nm": 69, "550 nm": 75, "633 nm": 66, "650 nm": 63}, "permittivity_at_633_nm": {"ε1": 15, "ε2": 55}, "dip_in_reflectance": {"wavelength_nm": 460, "reflectance_percent": 67}, "interband_ε2": {"0.5 eV": 28, "0.75 eV": 26, "1 eV": 27, "1.25 eV": 25, "1.5 eV": 28, "2 eV": 61, "3 eV": 12, "5 eV": 2.1}, "colour_CIELAB": {"L*": 88, "a*": -4, "b*": 3, "C*": 5}, "sunlight_absorbed_by_an_opaque_piece_percent": 38, "daylight_through_a_10_nm_film_percent": 10, "absorption_of_a_small_sphere_in_water_um2_per_um3": {"400 to 700 nm": 8.8, "700 to 1350 nm": 3.4}, "mean_interband_ε2_from_800_to_2500_nm": 26}, "ground_state": {"method": "r²SCAN", "program": "dft", "energy_above_hull_meV_per_atom": 0, "magnetic_order": "none"}, "notes_on_the_results": {"notes": ["The mean ε₁ first rises through zero at 0.47 eV, but with an ε₂ of 36 that is too damped to count as a plasmon. The lowest zero that is sharp, or has little loss, is the plasmon at 10.45 eV.", "Up to 8 eV, the mean ε₂ of the transitions between bands has a local peak of 61 at 2.0 eV. It is already over 1 at 0.3 eV, the lowest energy that is looked at, so no onset is given. A clear window, in which it stays under 1 just above the plasmon, is looked for only where the plasmon lies under 5 eV.", "The absorption of a small sphere of it in water has no strong, clear peak between 0.5 and 5 eV, but rises to 237 μm² per μm³ by 5 eV. The sphere's plasmon needs ε₁ near −3.5 and a small ε₂.", "The remaining notes are on the crystal's structure and ground state.", "Learned potentials relaxed some other structures of this formula and put them higher, and DFT didn't calculate them, so one may still be lower."]}, "run_times": {"this_property": ["r²SCAN single point with independent-particle optics (4 atoms, 9×9×9 k-mesh, 28 empty bands): 48 s on 4 vCPUs (AMD EPYC)."]}}